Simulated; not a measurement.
{"formula": "Pd4BiSe", "space_group": "Imma", "property": "relaxed structure and formation energy", "method": {"name": "r²SCAN", "program": "dft", "known_error": "On compounds other than oxides and halides in our tests, it missed measured formation enthalpies by 0.06 eV per atom and volumes by 1.6% on average. Its competing phases and elements may have used any of our builds. Put on one zero, their energies agreed within 0.13 meV per atom in nine of ten, but about one magnetic run in fifty ended in another state."}, "notes": ["A learned potential took the relaxation's first steps, and DFT finished it. No distortion of lower symmetry was looked for, except any that an order of spins or orbitals brings, so the crystal may be unstable against one.", "The hull is built from a list of measured and predicted phases of these elements, in the same method. Most of those were relaxed by a learned potential and then loosely by DFT, which in a few left the potential's cell as it was.", "In our tests the cohesive energies of 22 transition metals missed by 0.4 eV per atom on average, and a compound carries its elements' errors in proportion.", "Without spin–orbit coupling, which lowers free atoms of Tl, Pb, Bi and Po, the cohesive energy is too high.", "The states at the Fermi level are averaged over about 0.1 eV.", "A label such as Pd1 counts that element's sites, in the structure's order.", "The formation energy is relative to fcc Pd (ferromagnetic in r²SCAN, unlike the real metal; the moments lower that metal by about 10 meV per Pd atom), rhombohedral Bi and trigonal Se.", "Our list of phases has no other structure of this formula, so none was compared."], "values": {"formation_energy_eV_per_atom": -0.215, "energy_above_hull_meV_per_atom": 75, "cohesive_energy_eV_per_atom": 3.75, "band_gap_eV": 0.0, "states_at_fermi_level_per_eV_per_atom": 0.38, "unenhanced_sommerfeld_coefficient_mJ_per_K2_per_mol_of_atoms": 0.89, "density_g_per_cm3": 11.06, "volume_Å3_per_atom": 17.86, "magnetic_order": "none", "formation_energy_with_spin_orbit_eV_per_atom": -0.182, "band_gap_with_spin_orbit_eV": 0.0, "states_at_fermi_level_with_spin_orbit_per_eV_per_atom": 0.4, "dimensions_of_bonding": 3, "is_polar": false, "nearest_neighbours_Å": {"Pd–Se": 2.57, "Pd–Bi": 2.78}, "neighbours": {"Pd1": "3 Se (1 at 2.60 and 2 at 2.71 Å), 1 Bi at 2.78 Å and 7 Pd at 2.83 to 3.15 Å", "Pd2": "1 Se at 2.57 Å, 3 Bi (1 at 2.83 and 2 at 2.86 Å) and 7 Pd at 2.84 to 3.15 Å", "Bi": "8 Pd (2 at 2.78, 2 at 2.83 and 4 at 2.86 Å)", "Se": "8 Pd (2 at 2.57, 2 at 2.60 and 4 at 2.71 Å)"}, "shortest_distances_of_other_pairs_Å": {"Bi–Bi": 3.53}, "lowest_mixture_of_other_formulas": [{"formula": "Pd3Bi", "space_group": "Pmma", "share_of_atoms": 0.489, "formation_energy_eV_per_atom": -0.239, "structure_is_from": "the Materials Project"}, {"formula": "Pd17Se15", "space_group": "Pm-3m", "share_of_atoms": 0.356, "formation_energy_eV_per_atom": -0.375, "structure_is_from": "the Materials Project"}, {"formula": "Pd5Bi2", "space_group": "C2/m", "share_of_atoms": 0.156, "formation_energy_eV_per_atom": -0.256, "structure_is_from": "the Materials Project"}], "energy_above_that_mixture_meV_per_atom": 75}, "structure": {"cell": {"a": 4.612, "b": 16.048, "c": 5.79}, "sites": [["Pd", "8h", 0, 0.0795, 0.3913], ["Pd", "8h", 0, 0.1552, 0.8938], ["Bi", "4e", 0, 0.25, 0.4809], ["Se", "4a", 0, 0, 0]], "relaxed_in": "r²SCAN", "before_relaxation": {"source": "a calculated one from the Alexandria database", "space_group": "Imma", "cell": {"a": 4.709, "b": 16.339, "c": 5.658}, "sites": [["Pd", "8h", 0, 0.0796, 0.3968], ["Pd", "8h", 0, 0.1551, 0.8978], ["Bi", "4e", 0, 0.25, 0.4743], ["Se", "4a", 0, 0, 0]]}}, "notes_on_the_results": {"notes": ["The values with spin–orbit coupling rest on a further run, with no atom moved. All the others leave it out. In our tests on four compounds of Pb, formation energies lay 0.12 eV per atom below measured enthalpies on average without the coupling, and 0.03 below with it. The coupling's change in the states at the Fermi level is only rough, above all near a band's edge, since its tetrahedra aren't corrected for the bands' curvature.", "Through its 3 Se, Pd1 shares edges with 3 Pd, and corners with 15 Pd (Pd–Se–Pd 66 to 180°). Through its 1 Se, Pd2 shares corners with 7 Pd (Pd–Se–Pd 66 to 180°). That count leaves out Bi.", "No lower state came from starting with parallel spins."]}, "run_times": {"relaxation_and_ground_state": ["The learned potential PET-MAD, first guess at the structure, which DFT may not use (12 atoms): 10 s on 4 vCPUs (Intel Xeon).", "r²SCAN single point, 3 runs (12 atoms): from 19 s (200 k-points, light settings) to 47 s (405 k-points) on 4 vCPUs (Intel Xeon), summing to 88 s.", "r²SCAN single point, 2 runs (12 atoms, 200 k-points, spin-polarised, light settings): 7 to 10 s each on 16 vCPUs.", "r²SCAN relaxation (12 atoms, 200 k-points, 6 steps): 10 s on 16 vCPUs (AMD EPYC).", "r²SCAN single point with band energies (12 atoms, 240 k-points, bands at 176 k-points): 35 s on 16 vCPUs (Intel Xeon).", "r²SCAN single point with density of states (12 atoms, 100 k-points, 800-point k-mesh for the density of states): 11 s on 16 vCPUs (AMD EPYC).", "r²SCAN+SOC single point with density of states (12 atoms, 100 k-points, 800-point k-mesh for the density of states): 31 s on 16 vCPUs (AMD EPYC).", "Together these used 34 vCPU-minutes."]}}